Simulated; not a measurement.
{"formula": "Hf3PdAl3", "space_group": "Cmcm", "property": "plasma frequency and Fermi velocity", "method": {"name": "r²SCAN", "program": "The DFT code and BoltzTraP2 26.3.1", "known_error": "In our tests on 28 metals, its plasma frequencies missed the measured ones by 13% in the median and were mostly too high, most of all in the magnets Fe and FeSn, at 1.7 and 2.6 times the measured."}, "notes": ["BoltzTraP2 interpolated the bands from 172 irreducible k-points. The sums over the Fermi surface are at 300 K, without spin–orbit coupling. The plasma frequency is Drude's, unscreened. All electrons are taken to have one mean free path λ, which isn't calculated. Correlations that make electrons heavier are left out."], "values": {"plasma_frequency_eV": 3.93, "rms_fermi_velocity_1e5_m_per_s": 4.68, "resistivity_times_mean_free_path_1e-16_ohm_m2": 15.5, "lowest_plasma_frequency_eV": 2.45, "highest_plasma_frequency_eV": 5.68, "resistivity_times_mean_free_path_along_best_axis_1e-16_ohm_m2": 7.6, "resistivity_times_mean_free_path_along_worst_axis_1e-16_ohm_m2": 37.9}, "structure": {"cell": {"a": 3.378, "b": 10.717, "c": 14.089}, "sites": [["Hf", "4c", 0, 0.0091, 0.25], ["Hf", "8f", 0, 0.307, 0.5935], ["Pd", "4a", 0, 0, 0], ["Al", "4c", 0, 0.2725, 0.25], ["Al", "8f", 0, 0.4107, 0.1037]], "relaxed_in": "r²SCAN", "starting_structure": "a calculated one from the Alexandria database"}, "ground_state": {"method": "r²SCAN", "program": "dft", "energy_above_hull_meV_per_atom": 84, "magnetic_order": "none"}, "notes_on_the_results": {"notes": ["The plasma frequency is 5.68 eV along a, 2.84 along b and 2.45 along c, with a root mean square of 3.93. On their own k-mesh, these sums have 0.49 states per eV and atom at the Fermi level.", "The resistivity times λ is 7.60 × 10⁻¹⁶ Ω m² along a, 28.4 along b and 37.9 along c, with a harmonic mean of 15.5."]}, "run_times": {"this_property": ["r²SCAN single point with band energies, 3 runs (14 atoms, 192 k-points): from 13 s (bands at 72 k-points) to 33 s (bands at 320 k-points) on 16 vCPUs (Intel Xeon), summing to 79 s.", "BoltzTraP2, band interpolation and Boltzmann transport, 2 runs (14 atoms, 10 bands): 3 s (72 irreducible k-points) and 3 s (172 irreducible k-points) on 4 vCPUs (AMD EPYC).", "Together these used 21 vCPU-minutes."]}}